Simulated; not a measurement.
{"material": "amorphous As₄₈Se₅₂", "family": "infrared chalcogenide glasses", "design": {"base": "Se", "second": "As", "second_percent": 48, "third": null, "third_percent": 0, "fourth": null, "fourth_percent": 0}, "nominal_atomic_percent": {"As": 48.0, "Se": 52.0}, "method": "One cell of this glass, which learned potentials quenched from the melt and DFT then relaxed. One cell's values scatter about the glass's. The melts were cooled under a load, which was chosen to bring six trial glasses near their measured densities. So fast a quench leaves more disorder than a real glass has, and the composition may really crystallise or unmix. The cells were relaxed in r²SCAN+rVV10 at one k-point, without spin, first by VASP and then more tightly by our DFT code, which moved this cell's atoms by up to 1.71 Å. The density, the neighbours, the spectrum and HSE06's levels are our DFT code's, of the cells as it left them. The moduli, the formation energy and any dielectric constant are VASP's, of the cells as VASP had left them. A cell counts as relaxed if no force is over 0.15 eV/Å. A learned potential proposes how the ions follow a strain or a field, and directions in which it slides are pinned. That can leave one cell's modulus a fifth too high. The moduli are Voigt's averages, an upper bound. Neighbours are counted within 0.4 Å of the sum of their covalent radii but not across four-membered rings, and their means are over the atoms. The mean bond length averages each kind of bond's median. The formation energy is from the elements' crystals and molecules, whose runs had their own cutoff and k-meshes, with no correction. The electrons' responses are plain r²SCAN's. The spectrum is our DFT code's, of independent electrons on a 2×2×2 mesh, with the empty bands raised by HSE06's shift. Tauc's line is fitted where α is 100,000 to 400,000 per cm. The index is at 1550 nm, from that spectrum alone. The index leaves out the defects' absorption, below the Tauc gap or under 0.25 eV in r²SCAN. From that cut up to the foot of the range of Tauc's fit, or to 0.2 eV above the cut if that is higher, ε₂ is capped by a curve of Tauc's form, (1 − cut/E)², which is scaled to meet the spectrum there, so that ε₂ falls to zero with no step. That shape is a choice. The cut, and the share of ε₂ that the cap keeps, are the whole glass's. A nearly gapless cell's index can be a fifth from the others'. In plain r²SCAN this cell's gap is 1.24 eV at Γ, but 1.13 eV on the spectrum's mesh, so a gap at Γ overstates its band gap.", "check_against_measurements": {"summary": "Against measurements on chalcogenide films and glasses, this method's mean error, and its root-mean-square error in a change, were: density 3% low and 4% (32 cases, and 1 with no value); Young's modulus 14% low and 20% (32 cases); index 7% high and 11% (18 cases); dielectric constant κ 4% high and 24% (8 cases, and 2 with no value); Tauc gap 22% low and 29% (27 cases). Over amorphous materials of all sorts, they were 1% high and 2% for 50 bond lengths, and 1% high and 13% for 53 coordination numbers. Between like materials the Tauc gap did no better than predicting no change. There were too few cases to judge dielectric constant κ. No formation energy or thermal conductivity was compared. The check didn't have the cap on the spectrum, or our DFT code's relaxation, spectra and levels, so the errors with those are untested.", "properties": {"density": {"bar": "met", "least_change_taken_as_resolved": "10%"}, "Young's modulus": {"bar": "missed, with an error in a change of 20%, against a bar of 13% and 44% for predicting no change", "least_change_taken_as_resolved": "22%"}, "refractive index": {"bar": "missed, with an error in a change of 11%, against a bar of 3.5% and 22% for predicting no change", "least_change_taken_as_resolved": "13%"}, "mean bond length": {"bar": "missed, with an error in a change of 2.7% among films, against a bar of 2% and 22% for predicting no change", "least_change_taken_as_resolved": "4%"}, "mean coordination number": {"bar": "missed, with an error in a change of 13% (15% among films), against a bar of 10% and 69% for predicting no change", "least_change_taken_as_resolved": "17%"}}, "failed": {"Tauc gap, between like materials": "an error in a change of 29%, against a bar of 9% and 24% for predicting no change"}}, "atoms_in_the_cell": {"As": 48, "Se": 52}, "density_g_per_cm3": 4.48, "youngs_modulus_gpa": null, "mean_coordination": 2.5, "mean_bond_length_angstrom": 2.44, "formation_energy_ev_per_atom": -0.011, "static_dielectric_constant": 13.301, "refractive_index": 2.983, "tauc_gap_ev": 1.467, "bulk_modulus_gpa": null, "shear_modulus_gpa": null, "electronic_dielectric_constant": 8.857, "hse06_gap_between_levels_at_gamma_ev": 1.66, "failures": [], "structure_from_the_learned_potential": {"cubic_cell_side_angstrom": 14.201, "positions_angstrom": {"As": [[10.895, 13.237, 2.926], [8.037, 7.891, 5.648], [2.211, 11.496, 11.475], [13.312, 14.2, 12.405], [8.684, 0.007, 11.552], [5.686, 4.401, 2.909], [10.126, 0.074, 6.211], [2.829, 8.016, 13.457], [0.858, 10.065, 5.653], [12.721, 4.824, 4.989], [10.167, 12.193, 8.92], [7.75, 2.272, 8.077], [13.172, 8.454, 5.719], [5.279, 5.31, 6.826], [10.409, 6.866, 3.506], [5.412, 2.928, 10.173], [8.629, 14.131, 14.134], [3.784, 11.134, 4.961], [7.482, 14.071, 8.626], [1.527, 10.676, 9.145], [10.045, 8.612, 8.779], [13.595, 1.226, 1.331], [5.762, 0.823, 2.124], [4.487, 10.302, 11.534], [6.155, 6.742, 9.896], [1.055, 11.358, 13.739], [0.307, 5.823, 8.22], [13.807, 12.147, 4.951], [0.18, 6.609, 4.639], [12.273, 8.384, 13.969], [2.01, 3.923, 0.618], [4.855, 2.079, 5.188], [3.64, 7.735, 4.439], [12.491, 5.047, 13.133], [1.956, 0.676, 3.297], [4.69, 6.099, 1.332], [2.239, 9.645, 3.617], [7.438, 11.982, 5.017], [8.863, 5.409, 2.253], [8.303, 9.955, 9.976], [2.1, 4.207, 10.957], [0.175, 2.594, 10.827], [8.996, 3.349, 9.995], [13.152, 2.419, 7.15], [2.641, 13.76, 8.737], [7.498, 10.538, 13.509], [10.039, 4.352, 13.548], [12.421, 4.78, 7.457]], "Se": [[8.677, 8.577, 3.385], [14.061, 3.581, 1.659], [12.716, 6.616, 1.162], [10.321, 3.574, 1.618], [10.324, 12.489, 11.299], [11.698, 10.332, 9.18], [3.695, 11.55, 8.52], [0.512, 9.077, 13.056], [8.625, 8.899, 12.085], [1.402, 5.347, 12.932], [9.472, 5.942, 5.563], [2.353, 5.907, 1.945], [2.521, 13.812, 11.205], [5.133, 8.098, 2.541], [11.993, 7.095, 11.98], [3.489, 0.231, 1.479], [6.073, 2.947, 1.029], [8.491, 13.514, 3.461], [4.105, 6.308, 8.692], [9.04, 6.426, 0.085], [10.357, 1.666, 11.003], [4.255, 9.944, 13.909], [3.194, 0.326, 5.351], [6.316, 8.982, 9.046], [1.741, 6.027, 6.321], [11.809, 11.21, 3.89], [0.935, 2.297, 8.532], [4.714, 9.159, 6.036], [4.22, 3.191, 7.251], [6.239, 13.783, 0.087], [6.266, 13.528, 6.547], [11.71, 0.685, 4.497], [11.652, 13.874, 8.034], [3.584, 3.584, 3.781], [1.0, 0.671, 13.788], [7.241, 3.366, 11.67], [5.502, 0.46, 9.872], [1.078, 12.602, 3.048], [9.552, 2.397, 6.484], [6.559, 11.959, 11.861], [9.528, 9.517, 6.617], [3.19, 8.012, 11.127], [12.596, 4.154, 10.632], [9.395, 11.873, 0.133], [12.982, 11.992, 13.428], [13.431, 7.957, 8.064], [0.459, 12.697, 8.459], [0.078, 2.99, 5.091], [7.36, 5.509, 8.134], [11.868, 1.364, 13.798], [5.608, 11.712, 3.441], [3.767, 2.746, 11.939]]}}, "structure_relaxed_by_dft": {"cubic_cell_side_angstrom": 14.187, "positions_angstrom": {"As": [[11.022, 12.833, 2.739], [7.931, 7.723, 5.35], [2.521, 11.215, 11.386], [13.776, 0.015, 12.464], [8.801, 0.035, 11.138], [5.436, 4.183, 2.981], [10.175, 0.019, 5.939], [3.083, 8.055, 13.59], [1.032, 10.246, 5.693], [12.37, 5.018, 5.124], [10.282, 12.151, 8.592], [7.789, 2.408, 7.79], [13.382, 8.551, 5.913], [5.006, 5.386, 6.848], [10.69, 7.037, 3.4], [5.47, 2.996, 10.103], [8.787, 0.125, 13.713], [4.056, 11.087, 5.047], [7.426, 0.001, 8.211], [1.99, 10.728, 8.914], [10.101, 8.47, 8.806], [13.575, 1.333, 1.401], [6.192, 0.854, 2.064], [4.762, 10.175, 11.519], [6.008, 7.098, 9.713], [1.487, 11.32, 13.757], [0.259, 5.717, 8.275], [13.922, 12.271, 4.902], [0.115, 6.584, 4.715], [10.539, 8.079, 13.985], [1.874, 3.974, 0.727], [4.286, 2.012, 5.435], [3.402, 7.719, 4.509], [12.351, 5.125, 13.205], [2.177, 0.534, 3.143], [4.595, 6.022, 1.494], [2.373, 9.821, 3.62], [7.773, 11.857, 5.249], [8.882, 5.516, 2.675], [8.365, 10.054, 9.721], [2.122, 4.274, 10.989], [0.159, 2.74, 11.031], [9.017, 3.387, 9.825], [12.506, 2.694, 7.569], [2.597, 13.96, 9.021], [7.637, 10.782, 13.362], [9.961, 4.227, 13.755], [12.125, 5.191, 7.586]], "Se": [[8.877, 8.679, 3.31], [13.917, 3.71, 1.792], [12.08, 7.311, 1.475], [10.135, 3.561, 1.944], [10.492, 12.495, 10.971], [11.761, 10.246, 8.81], [3.954, 12.036, 8.416], [0.959, 9.068, 0.086], [8.399, 8.99, 11.856], [1.502, 5.423, 12.989], [8.643, 5.368, 5.154], [2.245, 5.959, 2.058], [2.751, 13.623, 11.457], [5.192, 7.912, 2.82], [11.842, 7.249, 12.186], [4.189, 13.605, 2.395], [5.484, 2.86, 0.978], [8.656, 12.499, 3.047], [3.9, 6.526, 8.692], [8.826, 6.311, 13.928], [10.483, 1.682, 10.613], [4.638, 9.919, 13.914], [2.359, 0.549, 5.587], [6.427, 9.213, 8.598], [1.556, 5.552, 6.278], [12.025, 11.055, 4.06], [0.536, 2.409, 8.674], [4.254, 9.008, 6.332], [3.904, 3.313, 7.466], [6.41, 13.901, 14.106], [6.469, 13.784, 5.968], [11.571, 0.567, 4.074], [11.864, 13.64, 7.541], [3.294, 3.568, 3.887], [1.23, 0.807, 14.087], [7.373, 3.141, 11.598], [5.527, 0.542, 9.631], [0.951, 12.633, 2.818], [9.655, 2.382, 6.265], [6.56, 12.059, 11.668], [9.75, 8.909, 6.456], [2.813, 8.2, 11.232], [12.613, 4.429, 10.875], [9.656, 12.089, 13.954], [13.433, 11.862, 13.174], [14.012, 8.064, 8.201], [0.57, 12.63, 8.679], [13.546, 2.91, 5.393], [7.107, 5.63, 8.096], [12.031, 1.254, 13.72], [6.122, 10.827, 3.787], [3.794, 2.71, 11.824]]}}, "structure_as_vasp_had_left_it": {"cubic_cell_side_angstrom": 14.214, "positions_angstrom": {"As": [[10.867, 13.172, 2.928], [8.031, 7.794, 5.687], [2.253, 11.457, 11.456], [13.326, 0.036, 12.343], [8.709, 0.06, 11.523], [5.58, 4.426, 2.958], [10.126, 0.051, 6.228], [3.002, 8.025, 13.459], [0.821, 10.085, 5.683], [12.739, 4.814, 4.932], [10.212, 12.235, 8.904], [7.72, 2.283, 8.057], [13.162, 8.435, 5.778], [5.248, 5.335, 6.807], [10.59, 6.774, 3.685], [5.4, 2.839, 10.229], [8.701, 14.212, 14.103], [3.737, 11.183, 4.93], [7.489, 14.07, 8.56], [1.616, 10.725, 9.056], [10.095, 8.623, 8.792], [13.584, 1.249, 1.37], [5.786, 0.901, 2.082], [4.527, 10.339, 11.499], [6.095, 6.8, 9.876], [1.071, 11.323, 13.686], [0.374, 5.736, 8.185], [13.781, 12.191, 4.956], [0.179, 6.646, 4.606], [12.24, 8.422, 14.073], [1.955, 3.998, 0.587], [4.719, 2.092, 5.174], [3.671, 7.787, 4.462], [12.499, 5.112, 13.247], [1.918, 0.654, 3.247], [4.648, 6.137, 1.354], [2.198, 9.652, 3.62], [7.401, 11.942, 5.028], [8.962, 5.363, 2.446], [8.352, 9.985, 10.004], [2.121, 4.15, 10.946], [0.092, 2.666, 10.868], [8.965, 3.35, 10.033], [13.186, 2.386, 7.135], [2.651, 13.866, 8.83], [7.572, 10.581, 13.576], [10.023, 4.472, 13.588], [12.446, 4.756, 7.412]], "Se": [[8.755, 8.383, 3.407], [14.001, 3.655, 1.613], [12.763, 6.599, 1.189], [10.166, 3.425, 1.546], [10.329, 12.491, 11.311], [11.758, 10.366, 9.048], [3.769, 11.69, 8.524], [0.578, 8.996, 13.235], [8.647, 8.909, 12.1], [1.479, 5.414, 12.877], [9.579, 5.936, 5.765], [2.294, 5.977, 1.94], [2.581, 13.791, 11.323], [5.101, 8.17, 2.509], [11.919, 7.153, 12.088], [3.533, 0.124, 1.507], [5.986, 3.043, 1.006], [8.492, 13.465, 3.466], [4.064, 6.425, 8.629], [9.05, 6.486, 0.319], [10.399, 1.712, 10.998], [4.39, 9.981, 13.881], [3.036, 0.365, 5.375], [6.381, 9.015, 9.004], [1.74, 5.939, 6.235], [11.83, 11.164, 3.926], [0.935, 2.301, 8.595], [4.713, 9.239, 6.043], [4.177, 3.228, 7.266], [6.293, 13.867, 0.048], [6.218, 13.523, 6.496], [11.685, 0.626, 4.483], [11.656, 13.947, 8.071], [3.463, 3.584, 3.739], [0.953, 0.61, 13.849], [7.246, 3.204, 11.743], [5.53, 0.358, 9.895], [1.048, 12.582, 3.045], [9.491, 2.374, 6.437], [6.613, 11.97, 11.916], [9.464, 9.51, 6.641], [3.166, 8.068, 11.102], [12.677, 4.351, 10.555], [9.512, 11.961, 0.1], [13.069, 11.874, 12.996], [13.596, 7.917, 8.112], [0.496, 12.766, 8.531], [0.1, 2.968, 5.073], [7.304, 5.51, 8.127], [11.849, 1.257, 13.888], [5.597, 11.707, 3.425], [3.723, 2.625, 11.954]]}}, "notes_on_the_results": {"why_null": "Values of youngs_modulus_gpa, bulk_modulus_gpa and shear_modulus_gpa that aren't known to be sound are left out."}, "run_times": ["melt and quench on a learned NEP in LAMMPS, and an anneal on PET-MAD-S 1.6, 6 runs (100 atoms): 719 to 1,004 s each on 4 vCPUs (AMD EPYC, Intel Xeon).", "r²SCAN+rVV10 relaxation in our DFT code, 6 runs (100 atoms): 57 to 504 s each on 8 vCPUs (AMD EPYC, Intel Xeon).", "r²SCAN optical spectrum and HSE06 levels in our DFT code, 6 runs (100 atoms): 116 to 362 s each on 16 vCPUs (AMD EPYC, Intel Xeon)."]}